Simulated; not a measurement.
{"formula": "C15H14AuCl2NS2", "space_group": "C2/c", "property": "Bader charges", "method": {"name": "r²SCAN+rVV10, with Bader's analysis of the density", "program": "our DFT code", "known_error": "In our tests on over 100 crystals, our DFT code's and VASP's mean charges of an element differed by 0.01 e in the median, and by about 0.3 e at most, in perchlorates, where our DFT code's match a calculation with all the electrons."}, "notes": ["Sites are numbered by element in the order of the structure's list, and are given only where an element's atoms differ by 0.05 e or more.", "A Bader charge is not an oxidation state: in a salt it's usually smaller, and in an alloy it also counts how the atoms share the space.", "Our own script averages the atoms' charges, and gives any maximum of the density on a bond between two like atoms of a non-metal or metalloid to those atoms.", "The values leave out spin–orbit coupling.", "The remaining notes are on the crystal's structure and ground state.", "In a crystal of molecules, the gap in r²SCAN+rVV10 was typically 35 to 45% narrower than by G₀W₀ in our tests."], "structure": {"cell": {"a": 17.578, "b": 12.065, "c": 7.8, "beta": 108.9}, "sites": [["N", "4e", 0, 0.2244, 0.25], ["H", "8f", 0.0178, 0.099, 0.4386], ["H", "8f", 0.0788, 0.2162, 0.5145], ["H", "8f", 0.0791, 0.0611, 0.8751], ["H", "8f", 0.1795, 0.2559, 0.3181], ["H", "8f", 0.1928, 0.1538, 0.8165], ["H", "8f", 0.2006, 0.4575, 0.2473], ["H", "8f", 0.2088, 0.3383, 0.7515], ["Au", "4e", 0, 0.5673, 0.25], ["C", "4e", 0, 0.3328, 0.25], ["C", "8f", 0.0551, 0.1601, 0.3994], ["C", "8f", 0.1214, 0.1037, 0.3499], ["C", "8f", 0.1251, 0.0115, 0.8462], ["C", "8f", 0.1818, 0.1661, 0.3155], ["C", "8f", 0.1895, 0.064, 0.8132], ["C", "8f", 0.245, 0.1135, 0.2785], ["C", "8f", 0.2494, 0.0017, 0.7793], ["S", "8f", 0.0726, 0.4151, 0.3967], ["Cl", "8f", 0.0884, 0.2993, 0.9208]], "relaxed_in": "r²SCAN+rVV10", "starting_structure": "a measured one from the Crystallography Open Database"}, "values": {"mean_charges_e": {"N": -1.26, "H": 0.06, "Au": 0.62, "C": 0.04, "S": 0.12, "Cl": -0.48}, "charges_of_unlike_sites_e": {"C1": 0.32, "C2": 0.32, "C3": -0.03, "C4": -0.04, "C5": -0.04, "C6": -0.03, "C7": -0.04, "C8": -0.03}, "mean_basin_volumes_Å3": {"N": 10.2, "H": 6.7, "Au": 20.4, "C": 10.4, "S": 23.9, "Cl": 31.5}}, "ground_state": {"method": "r²SCAN+rVV10", "program": "our DFT code", "energy_above_hull_meV_per_atom": 177, "magnetic_order": "none"}, "run_times": {"this_property": ["Our DFT code, r²SCAN+rVV10 single point with Bader charges (70 atoms, 60 k-points): 24 s on 16 vCPUs (AMD EPYC)."]}}